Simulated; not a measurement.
{"reaction": "SiMe3(NHEt) → SiMe3 + NHEt", "what": "Loss of NHEt from (ethylamino)trimethylsilane as a radical, in the gas", "ligands": {"Me": "methyl", "NHEt": "ethylamido"}, "about": "Each species is calculated as one uncharged molecule in vacuum, in its lowest form found, whatever its form in a real solid, liquid or vapour. Molecules are chosen to fill series, and some have never been made.", "series": ["Loss of NHEt from MMe3(NHEt) as a radical, in the gas", "Loss of X from SiMe3X as a radical, in the gas", "Loss of NHEt from Si(NHEt)Z3 as a radical, in the gas"], "method": {"program": "The DFT code, in Gaussian basis sets, with all electrons and scalar relativity (X2C).", "structures": "Shapes, conformers and spins were searched with the learned potential OrbMol-v2. The lowest few of each spin were then relaxed in PBE0-D3(BJ), which also gave the harmonic vibrations. That used x2c-TZVPPall on C and H, and the energies' basis on other atoms.", "energies": "Single points on those structures, each with a search for lower electronic states, in x2c-TZVPPall (quadruple zeta from K on) with added diffuse functions, and with no counterpoise correction. Open shells are unrestricted, and so is a singlet where that lowers it. Each species has the spin that is lowest in ωB97M-V, which is the main method. ωB97M(2) is a double hybrid.", "CCSD(T)": "On restricted Hartree–Fock orbitals, in x2c-TZVPPall, plus MP2's change on going to x2c-QZVPPall with added diffuse functions. Hf to Hg instead have cc-pwCVTZ-PP and cc-pwCVQZ-PP, with core potentials. The valence is correlated, with any shells just under it, and the rest is frozen. It isn't extrapolated to a complete basis.", "thermal_terms": "An ideal gas at 1 bar, of rigid rotors with PBE0-D3(BJ)'s unscaled harmonic vibrations. The entropy of modes under about 100 cm⁻¹ is damped by Grimme's formula. Only one conformer counts, so entropies and free energies of floppy molecules are rough. All the methods share these terms, and the spin–orbit shift.", "charges_and_bond_orders": "Intrinsic charges and spin populations come from the DFT code's own form of intrinsic atomic orbitals, and bond orders are Wiberg–Mayer indices in similar orbitals.", "spin_orbit_coupling": "Only degenerate radicals' first-order lowering is counted, from their PBE0 orbitals, or for a free atom from the DFT code's built-in PBE atom."}, "check_against_measurements": "This reaction counts as unchecked, as the check had too few cases like it. On 36 measured main-group bond enthalpies (nearly all to H, halogens or alkyls, and none of them to Ga or In), ωB97M-V is off by a mean of 10 kJ/mol (3.1%), and passes the marks that were set beforehand.", "check_of_the_search": "Of 139 random reactions that were searched again, with 2.5 times the effort and other random starts, 0 of 263 species and 2 of 32 saddles came out over 4 kJ/mol lower. The largest fall in a barrier was 41 kJ/mol (13%). The reaction enthalpies moved by a mean of 0.1 kJ/mol (0.04%). That leaves out 1 whose repeat hadn't ended.", "products_less_reactants": {"enthalpy_at_298_K_kJ_per_mol": {"ωB97M-V": 430.9, "PBE0-D3(BJ)": 402.6, "r²SCAN-D4": 390.7, "ωB97M(2)": 430.8, "CCSD(T)": 425.8}, "agreement": "The 5 values agree on its sign. They span 40 kJ/mol, or 9% of ωB97M-V's.", "its_parts_kJ_per_mol": {"ωB97M-V electronic energy": 445.3, "spin–orbit shift": 0.0, "PBE0-D3(BJ) zero-point energy": -16.2, "heating to 298 K": 1.8}, "PBE0-D3(BJ)_entropy_at_298_K_J_per_mol_K": 175, "ωB97M-V_Gibbs_energy_at_1_bar_kJ_per_mol": {"298 K": 379, "500 K": 342, "700 K": 305}, "D3(BJ)_dispersion's_part_of_PBE0's_value_kJ_per_mol": 13.5}, "the_broken_bond_in_PBE0-D3(BJ)": {"ligand": "NHEt", "distances_Å": {"Si–N": 1.725}, "bond_order": 0.87, "relaxed_force_constant_N_per_m": 394, "ligand's_intrinsic_charge_e": -0.36, "ligand's_Bader_charge_e": -0.79, "electronic_energy_to_part_the_unrelaxed_fragments_kJ_per_mol": 425, "their_relaxation_afterwards_kJ_per_mol": {"the rest": -1, "the ligand": -9}}, "ceilings_on_the_rate": {"method": "A rough ceiling, as no path was searched: the equilibrium constant, times the rate at which the two products would rejoin if every collision of hard spheres 5 Å across did so, and at most kT/h. A barrier to rejoining, a change of spin or the need to line up makes the real rate lower, perhaps by powers of ten. It's the forward rate alone, in the high-pressure limit, so a small molecule at a reactor's pressure can be far slower, and a surface far faster. The rates aren't checked against measurements, and an error of 10 kJ/mol changes one 8-fold at 300 °C. The methods share their entropies, whose error can be tenfold too, and isn't in the spread.", "200 °C": {"log10_of_the_rate_per_s": {"ωB97M-V": -28.4, "PBE0-D3(BJ)": -25.3, "r²SCAN-D4": -24.0, "ωB97M(2)": -28.4, "CCSD(T)": -27.9}, "spread_across_methods_in_powers_of_ten": 4.4, "in_ωB97M-V": {"set_by": "the products' parting", "ΔH_kJ_per_mol": 430, "log10_of_the_prefactor_of_exp(−ΔH/RT)_per_s": 19.0}}, "300 °C": {"log10_of_the_rate_per_s": {"ωB97M-V": -20.1, "PBE0-D3(BJ)": -17.5, "r²SCAN-D4": -16.4, "ωB97M(2)": -20.1, "CCSD(T)": -19.6}, "spread_across_methods_in_powers_of_ten": 3.7, "in_ωB97M-V": {"set_by": "the products' parting", "ΔH_kJ_per_mol": 429, "log10_of_the_prefactor_of_exp(−ΔH/RT)_per_s": 19.0}}, "400 °C": {"log10_of_the_rate_per_s": {"ωB97M-V": -14.3, "PBE0-D3(BJ)": -12.1, "r²SCAN-D4": -11.2, "ωB97M(2)": -14.3, "CCSD(T)": -13.9}, "spread_across_methods_in_powers_of_ten": 3.1, "in_ωB97M-V": {"set_by": "the products' parting", "ΔH_kJ_per_mol": 428, "log10_of_the_prefactor_of_exp(−ΔH/RT)_per_s": 18.9}}}, "species": [{"species": "SiMe3(NHEt)", "name": "(ethylamino)trimethylsilane", "formula": "C5H15NSi", "spin": "singlet", "starts_relaxed": {"by the learned potential": 32, "by DFT, until clearly higher": 3}, "in_PBE0-D3(BJ)": {"bonds_to_the_centre": [{"ligand": "Me", "count": 3, "distances_Å": {"Si–C": 1.877}, "bond_order": 0.84, "relaxed_force_constant_N_per_m": 275, "ligand's_intrinsic_charge_e": -0.33}, {"ligand": "NHEt", "count": 1, "distances_Å": {"Si–N": 1.725}, "bond_order": 0.87, "relaxed_force_constant_N_per_m": 394, "ligand's_intrinsic_charge_e": -0.36}], "angles_degrees": {"C–Si–C": [108, 110, 111], "C–Si–N": [106, 110, 112]}, "centre's_charge_e": {"intrinsic": 1.3, "Bader": 2.94}, "dipole_moment_D": 0.5, "highest_filled_level_eV": -6.35, "orbital_gap_eV": 6.1, "zero_point_energy_kJ_per_mol": 507.8, "entropy_at_298_K_J_per_mol_K": 438, "strongest_harmonic_infrared_bands_[cm⁻¹,km/mol]": [[853, 180], [878, 118], [1173, 118], [1270, 95], [3124, 82]], "atoms_Å": "Si 0.000 0.000 0.000; C 1.296 -0.694 -1.168; H 0.897 -1.524 -1.757; H 1.653 0.072 -1.860; H 2.160 -1.071 -0.614; C -1.419 0.726 -0.977; H -1.081 1.541 -1.623; H -2.195 1.116 -0.315; H -1.874 -0.033 -1.617; C -0.590 -1.403 1.091; H -1.394 -1.070 1.751; H 0.218 -1.786 1.718; H -0.962 -2.237 0.491; C 3.049 1.744 1.240; C 1.774 1.174 1.844; N 0.617 1.276 0.983; H 3.301 1.230 0.311; H 3.891 1.646 1.930; H 2.925 2.805 1.012; H 1.929 0.116 2.082; H 1.578 1.664 2.805; H 0.376 2.224 0.743"}}, {"species": "SiMe3", "name": "trimethylsilicon", "formula": "C3H9Si", "spin": "doublet", "⟨S²⟩_in_ωB97M-V": 0.751, "starts_relaxed": {"by the learned potential": 16, "by DFT, until clearly higher": 1}, "in_PBE0-D3(BJ)": {"bonds_to_the_centre": [{"ligand": "Me", "count": 3, "distances_Å": {"Si–C": 1.879}, "bond_order": 0.93, "relaxed_force_constant_N_per_m": 273, "ligand's_intrinsic_charge_e": -0.28}], "angles_degrees": {"C–Si–C": [110]}, "centre's_charge_e": {"intrinsic": 0.85, "Bader": 2.1}, "centre's_intrinsic_spin_population": 0.89, "dipole_moment_D": 0.73, "highest_filled_level_eV": -5.2, "orbital_gap_eV": 3.71, "zero_point_energy_kJ_per_mol": 287.4, "entropy_at_298_K_J_per_mol_K": 337, "strongest_harmonic_infrared_bands_[cm⁻¹,km/mol]": [[725, 30], [860, 192], [1261, 46], [3029, 30], [3112, 22]], "atoms_Å": "Si 0.000 0.000 0.000; C 0.054 0.152 1.872; H -0.564 -0.611 2.349; H 1.072 0.048 2.250; H -0.323 1.133 2.182; C 1.090 1.308 -0.794; H 0.731 2.309 -0.529; H 1.080 1.225 -1.882; H 2.124 1.222 -0.457; C -1.767 0.159 -0.618; H -2.412 -0.603 -0.177; H -2.173 1.140 -0.350; H -1.819 0.059 -1.704"}}, {"species": "NHEt", "name": "ethylaminyl radical", "formula": "C2H6N", "smiles": "CC[NH]", "spin": "doublet", "⟨S²⟩_in_ωB97M-V": 0.754}], "run_times": ["search over shapes, conformers and spins, with the learned potential OrbMol-v2, 3 runs (9 to 22 atoms): 15 to 38 s each on 4 vCPUs (AMD EPYC, Intel Xeon).", "PBE0-D3(BJ) relaxations and vibrations, in the DFT code (22 atoms): 69 s on 8 vCPUs (AMD EPYC).", "single points in four functionals, with PBE0's charges and bond orders, in the DFT code (22 atoms): 57 s on 8 vCPUs (AMD EPYC).", "PBE0-D3(BJ) relaxations and vibrations, in the DFT code, 2 runs (9 to 13 atoms): 27 to 30 s each on 4 vCPUs (AMD EPYC).", "single points in four functionals, with PBE0's charges and bond orders, in the DFT code, 2 runs (9 to 13 atoms): 35 to 47 s each on 4 vCPUs (AMD EPYC).", "CCSD(T) in a triple-zeta basis, and MP2 in a quadruple-zeta one, in the DFT code, 2 runs (13 to 22 atoms): 43 to 229 s each on 16 vCPUs (AMD EPYC).", "CCSD(T) in a triple-zeta basis, and MP2 in a quadruple-zeta one, in the DFT code (9 atoms): 43 s on 8 vCPUs (AMD EPYC).", "PBE0-D3(BJ) single points of the two unrelaxed fragments, in the DFT code (13 atoms): 9 s on 4 vCPUs (AMD EPYC)."]}